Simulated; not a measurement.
{"formula": "Ni3Pd4Cu", "space_group": "C2/m", "property": "plasma frequency and Fermi velocity", "method": {"name": "r²SCAN", "program": "The DFT code and BoltzTraP2 26.3.1", "known_error": "In our tests on 28 metals, its plasma frequencies missed the measured ones by 13% in the median and were mostly too high, most of all in the magnets Fe and FeSn, at 1.7 and 2.6 times the measured."}, "notes": ["BoltzTraP2 interpolated the bands from 12798 irreducible k-points. The sums over the Fermi surface are at 300 K, without spin–orbit coupling. The plasma frequency is Drude's, unscreened. All electrons are taken to have one mean free path λ, which isn't calculated. Correlations that make electrons heavier are left out.", "These are the figures of the magnetic order that is given, and can change much with that order.", "The remaining notes are on the crystal's structure and ground state.", "r²SCAN can give a metal moments that are too large, or that the real one lacks, and can choose the wrong order."], "structure": {"cell": {"a": 8.022, "b": 3.849, "c": 7.71, "beta": 118.48}, "sites": [["Ni", "2a", 0, 0, 0], ["Ni", "4i", 0.4995, 0, 0.7526], ["Pd", "4i", 0.2481, 0, 0.875], ["Pd", "4i", 0.2509, 0, 0.3745], ["Cu", "2c", 0, 0, 0.5]], "relaxed_in": "r²SCAN", "starting_structure": "a calculated one from the Alexandria database"}, "values": {"plasma_frequency_eV": 5.41, "rms_fermi_velocity_1e5_m_per_s": 4.19, "resistivity_times_mean_free_path_1e-16_ohm_m2": 10.4, "lowest_plasma_frequency_eV": 5.27, "highest_plasma_frequency_eV": 5.6, "resistivity_times_mean_free_path_along_best_axis_1e-16_ohm_m2": 9.12, "resistivity_times_mean_free_path_along_worst_axis_1e-16_ohm_m2": 12.2, "spin_polarisation_of_current_percent": 63}, "ground_state": {"method": "r²SCAN", "program": "dft", "energy_above_hull_meV_per_atom": 43, "magnetic_order": "ferromagnetic"}, "notes_on_the_results": {"notes": ["The plasma frequency is 5.60 eV at 11° from c, 5.34 at 11° from the normal to the bc plane and 5.27 along b, with a root mean square of 5.41.", "The resistivity times λ is 9.12 × 10⁻¹⁶ Ω m² at 3° from c, 10.3 along b and 12.2 at 3° from the normal to the bc plane, with a harmonic mean of 10.4.", "The mean plasma frequency is 4.89 eV for the majority spin and 2.31 eV for the minority spin, which add in squares. In these sums the two spins have 0.14 and 0.69 states per eV and atom, with root-mean-square velocities of 9.08 and 1.97 × 10⁵ m/s. With one relaxation time, the current's spin polarisation is 63%, in favour of the majority spin."]}, "run_times": {"this_property": ["r²SCAN single point with band energies, 49 runs (8 atoms, 882 k-points, spin-polarised): from 24 s (bands at 457 k-points) to 55 s (bands at 320 k-points) on 16 vCPUs (AMD EPYC), summing to 35 min.", "BoltzTraP2, band interpolation and Boltzmann transport, 3 runs (8 atoms, 13 bands): from 28 s (202 irreducible k-points) to 40 s (1,514 irreducible k-points) on 4 vCPUs (AMD EPYC), summing to 99 s.", "BoltzTraP2, band interpolation and Boltzmann transport, 2 runs (8 atoms, 13 bands): 87 s (4,698 irreducible k-points) and 10 min (12,798 irreducible k-points) on 32 vCPUs (AMD EPYC).", "Together these used 16 vCPU-hours."]}}